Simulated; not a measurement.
{"formula": "C5H8N2O3", "space_group": "P2_1", "property": "band gap", "method": {"name": "HSE06, without phonons or spin–orbit coupling, but for the values that name the coupling", "program": "dft", "known_error": "In our tests on crystals of molecules or rare-gas atoms, HSE06's gap was 2 to 4.6 eV narrower than our G₀W₀'s and 3.8 narrower than one measured band gap, though 0.3 above one edge of absorption."}, "notes": ["HSE06's band edges were sought on its k-mesh, at points where the ground state's bands lie at or near their edges, and where its own levels pointed to a narrower gap. So a place that symmetry doesn't fix is usually taken from those bands, and is only rough.", "Coordinates of k are in the reciprocal axes of the conventional cell."], "values": {"band_gap_eV": 6.0, "gap_type": "direct", "valence_top_at": "near k = (0.13, 0, −0.03)", "conduction_bottom_at": "near k = (0.13, 0, −0.03)", "least_direct_gap_eV": 6.0, "band_gap_with_spin_orbit_eV": 6.0}, "structure": {"cell": {"a": 4.855, "b": 6.424, "c": 9.375, "beta": 89.52}, "sites": [["C", "2a", -0.0126, 0, 0.2569], ["C", "2a", 0.1074, 0.8773, 0.752], ["C", "2a", 0.1346, 0.92, 0.123], ["C", "2a", 0.1529, 0.4152, 0.3282], ["C", "2a", 0.1999, 0.0394, 0.3712], ["H", "2a", -0.0196, 0.8863, 0.0417], ["H", "2a", 0.146, 0.3742, 0.7048], ["H", "2a", 0.1192, 0.5453, 0.4009], ["H", "2a", 0.2413, 0.7751, 0.1497], ["H", "2a", 0.3098, 0.4682, 0.2515], ["H", "2a", 0.3581, 0.6537, 0.8311], ["H", "2a", 0.3255, 0.0638, 0.9688], ["H", "2a", 0.4081, 0.2655, 0.476], ["O", "2a", 0.2425, 0.0291, 0.7957], ["O", "2a", 0.3161, 0.8884, 0.4264], ["O", "2a", 0.3237, 0.0736, 0.0736], ["N", "2a", 0.1816, 0.6807, 0.7745], ["N", "2a", 0.2525, 0.236, 0.4059]], "relaxed_in": "r²SCAN+rVV10", "starting_structure": "a measured one from the Crystallography Open Database"}, "ground_state": {"method": "r²SCAN+rVV10", "program": "dft", "energy_above_hull_meV_per_atom": 165, "band_gap_eV": 4.83, "magnetic_order": "none"}, "notes_on_the_results": {"notes": ["The valence bands are as high at Γ, to within 0.01 eV.", "Spin–orbit coupling doesn't change the gap in r²SCAN on this structure, and so is taken not to change HSE06's.", "The remaining notes are on the crystal's structure and ground state.", "Its volume ends 6% smaller than in the measured structure from which it began. The calculation leaves out thermal and zero-point expansion.", "Another structure of this formula, a measured one (COD 2008677) in space group P2_1/c, made of separate C₅H₆O₂N₂ and H₂O groups, lies 29 meV per atom below the crystal."]}, "run_times": {"this_property": ["HSE06 single point with band energies (36 atoms, 16 k-points, bands at 5 k-points): 20 s on 16 vCPUs (AMD EPYC).", "r²SCAN single point (36 atoms, 36 k-points): 15 s on 4 vCPUs (AMD EPYC).", "r²SCAN single point (36 atoms, 120 k-points): 13 s on 16 vCPUs (AMD EPYC).", "r²SCAN single point with band energies, 2 runs (36 atoms, 36 k-points): 8 s (bands at 15 k-points) and 18 s (bands at 94 k-points) on 16 vCPUs (AMD EPYC).", "r²SCAN+SOC single point with band energies (36 atoms, 36 k-points, with a search for the band edges over many further k-points): 56 s on 16 vCPUs (AMD EPYC).", "Together these used 32 vCPU-minutes.", "Of these, the runs added for a study of the band edges with spin–orbit coupling (methods run: r²SCAN, r²SCAN+SOC) used 26 vCPU-minutes.", "A calculation may also rest on runs that weren't added for it."]}}